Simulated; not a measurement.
{"formula": "Pd", "space_group": "R-3m", "property": "magnetocrystalline anisotropy and orbital moments", "method": {"name": "r²SCAN with spin–orbit coupling, in the projected form, by second variation, summed by tetrahedra", "program": "dft", "known_error": "On 20 ferromagnetic metals in our tests, given their measured structures and orders, it had the measured easy direction for 16 and the anisotropy constant within a factor of two for 10, but another order can reverse its sign. r²SCAN has no unique form for spins that can tilt. On 60 random magnets with small cells, in the DFT code but with smearing, older PAW data and coarser k-meshes, the spin–orbit part in its multicollinear form, which we trust less, differed from the projected form's by a median of 21%, and had the other sign for 6. In the projected form, second variation came within 10% of self-consistent runs for 56 of the 58 of those that had both."}, "notes": ["The anisotropy is for 0 K, and includes the dipolar energy. We haven't tested the orbital moments against measurements.", "An element's sites are numbered as they come in the structure."], "caution": "The crystal's structure or ground state is in some doubt; see the notes after the results.", "structure": {"cell": {"a": 2.757, "c": 20.512}, "sites": [["Pd", "3a", 0, 0, 0], ["Pd", "6c", 0, 0, 0.2225]], "relaxed_in": "r²SCAN", "starting_structure": "a calculated one from the Alexandria database"}, "values": {"anisotropy_constant_MJ_per_m3": -2.29, "anisotropy_energy_meV_per_magnetic_atom": -0.21, "easy_plane_at_right_angles_to": "c", "direction_is_clear_of_the_k_point_error": true, "field_that_turns_it_out_of_the_plane_T": 18, "spin_magnetisation_T": 0.32, "orbital_moments_μB": {"spins along c": {"Pd1": 0.057, "Pd2": 0.059}, "spins along a": {"Pd1": 0.057, "Pd2": 0.06}}}, "ground_state": {"method": "r²SCAN", "program": "dft", "energy_above_hull_meV_per_atom": 19, "magnetic_order": "ferromagnetic"}, "notes_on_the_results": {"notes": ["Spin–orbit coupling is added to the collinear state by second variation. In r²SCAN the spin moments within atomic spheres are Pd1 0.43, Pd2 0.44 μB.", "The spins lie in the plane at right angles to c. Along c they cost 0.214 meV per magnetic atom more, so K = −2.29 MJ/m³, to within about 0.35 from the k-points and how they are summed.", "In meV per magnetic atom, the energy along a less that along c is made of −0.148 from spin–orbit coupling in second variation with smearing, −0.066 from removing the smearing and +0.000 from the dipolar fields between the atoms (without a sample's shape). Half the change in each element's spin–orbit energy is Pd −0.136. That would add up to the first part if second order were exact.", "Orbital moments are means over a site's atoms, projected on orthogonalised (Löwdin) atomic orbitals, in second variation, and positive where parallel to the atom's spin.", "As a magnet it has no easy axis, and so no magnetic hardness.", "The dipolar part is summed over the spin density of the run without spin–orbit coupling. It leaves out each atom's field on itself, taking an atom to be all the points that lie nearest to it.", "In its projected form, r²SCAN sees the spin density only along the direction that is being tested, so a tilt of the spins away from that direction has no exchange field.", "The finest k-mesh has 27,648 points. The directions' energies are summed on it by tetrahedra, which have no smearing but converge more slowly with the k-mesh. The density, the spin and orbital moments and the elements' shares have a Gaussian smearing of 0.1 eV. The PAW data and the cutoff, of 429 eV, are the defaults of the DFT code.", "The remaining notes are on the crystal's structure and ground state.", "Another structure of this formula, a measured one (COD 9008478) in space group Fm-3m, lies 18 meV per atom below the crystal.", "DFT often gives a metal weak moments that the real one lacks, so this one's may not be real."]}, "run_times": {"this_property": ["r²SCAN single point (3 atoms, 1,024 k-points, spin-polarised): 7 s on 4 vCPUs (Intel Xeon).", "NumPy and SciPy, dipolar sum over the spin density: 1 s on 4 vCPUs (Intel Xeon).", "r²SCAN single point with force-theorem magnetic anisotropy, continued from the converged state, 2 runs (3 atoms, 1,024 k-points, spin-polarised): 54 s (8,192-point k-mesh for the non-self-consistent bands) and 2.0 min (27,648-point k-mesh for the non-self-consistent bands) on 4 vCPUs (Intel Xeon).", "Together these used 12 vCPU-minutes."]}}